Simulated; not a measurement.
{"formula": "NaBaIr", "space_group": "R-3m", "property": "magnetic ground state among collinear orders", "method": {"name": "r²SCAN", "program": "dft", "known_error": "On metals with no moment on V to Ni or in an f shell in our tests, it told rightly whether a magnet has a net moment or is an antiferromagnet in 4 of 7, gave moments to 7 of 18 that have no magnetic order, and made weak magnets' moments several times too large. Its competing phases and elements may have used any of our builds. Put on one zero, their energies agreed within 0.13 meV per atom in nine of ten, but about one magnetic run in fifty ended in another state."}, "notes": ["The moments are spins alone, and a site's is that within a sphere whose radius is about 0.4 of its atom's shortest bond.", "The values with spin–orbit coupling rest on a further run, with no atom moved and the spins started along c. All the others leave it out.", "The magnetic orders were compared without spin–orbit coupling, which is strong on Ir, and can change which is lowest."], "caution": "Some of these results are doubtful; see the notes after them.", "structure": {"cell": {"a": 4.367, "c": 43.43}, "sites": [["Na", "6c", 0, 0, 0.1989], ["Ba", "6c", 0, 0, 0.0492], ["Ir", "6c", 0, 0, 0.3333]], "relaxed_in": "r²SCAN", "starting_structure": "a calculated one from the Alexandria database"}, "values": {"magnetic_order": "antiferromagnetic", "kind_of_order_is_decided_in_this_method": false, "net_moment_μB_per_formula_unit": 0.0, "site_moments_μB": {"Ir": [0.49, -0.49]}, "with_spin_orbit": {"sizes_of_spin_moments_μB": {"Ir": 0.51}}, "without_it_on_the_same_k_points": {"sizes_of_spin_moments_μB": {"Ir": 0.53}}, "list_of_orders": [{"order": "the ground state's order (spins opposed in none of the Ir–Ir pairs at 2.52 Å and all at 14.47 Å)", "energy_meV_per_magnetic_atom": -2.6}, {"order": "parallel spins", "energy_meV_per_magnetic_atom": 0}, {"order": "spins opposed in 1/3 of the Ir–Ir pairs at 2.52 Å and none at 14.47 Å (0.2 μB on Ir)", "energy_meV_per_magnetic_atom": 18.0}, {"order": "no moments", "energy_meV_per_magnetic_atom": 20}]}, "ground_state": {"method": "r²SCAN", "program": "dft", "energy_above_hull_meV_per_atom": 24}, "notes_on_the_results": {"notes": ["By their coarse meshes of k-points, the list's energies can be several meV off.", "The magnetic order is undecided, since the lowest states are too close to rank with confidence. One of them has a net moment of 0.5 μB per formula unit, and the values are for another. Spins are parallel out to 14.04 Å, and opposed in all of the Ir–Ir pairs at 14.48 Å and in all at 14.69 Å. The spins form alternating (001) layers, 14.5 Å apart. DFT often gives a metal weak moments that the real one lacks, so this one's may not be real.", "This is the lowest state found from 11 collinear starts. The list's distances and energies, per Ir, are from rougher runs with fewer k-points, on the structure relaxed from parallel spins. With the two compared states relaxed and with the full k-points, this state lies 1.9 meV per Ir below parallel spins."]}}